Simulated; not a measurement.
{"formula": "Ni2RhZn", "space_group": "Cmmm", "property": "optical response and colour of a metal", "method": {"name": "r²SCAN", "program": "dft", "known_error": "In our tests on 21 metals, its reflectance near 633 nm missed the measured one by 4 percentage points in the median, but by 19 to 28 in copper, TiN and AuAl₂, and in an earlier test by 38 in VN."}, "notes": ["The spectrum is that of independent particles, without local fields or spin–orbit coupling. The free electrons' damping isn't calculated, but taken as 0.1 eV. The transitions between bands are smeared by 0.1 eV, and their lifetimes, which would smooth peaks and dips, are left out.", "A reflectance is a flat surface's at normal incidence, and the colour is that of its mirror reflection in daylight. They and ε are means over polarisations. The film is free-standing and has that mean ε, and the sunlight is AM1.5G. The sphere is far smaller than the wavelength, and a value for a range is a mean over photon energy.", "These are the figures of the magnetic order that is given, and can change much with that order. The plasma energy and colour can be far off if the moments are false.", "The lowest plasmon is taken as the first energy at which ε₁ rises through zero with an ε₂ under 2, or under 5 if that zero is sharp."], "caution": "The crystal's structure or ground state is in some doubt; see the notes after the results.", "structure": {"cell": {"a": 5.118, "b": 7.182, "c": 2.599}, "sites": [["Ni", "4e", 0.25, 0.25, 0], ["Rh", "2c", 0.5, 0, 0.5], ["Zn", "2d", 0, 0, 0.5]], "relaxed_in": "r²SCAN", "starting_structure": "a calculated one from the Alexandria database"}, "values": {"unscreened_plasma_energy_of_free_electrons_eV": 5.95, "least_unscreened_plasma_energy_over_polarisations_eV": 5.21, "polarisation_of_plasmon_and_onset": "along c", "lowest_plasmon_eV": null, "interband_onset_eV": null, "reflectance_percent": {"450 nm": 60, "550 nm": 64, "633 nm": 68, "650 nm": 69}, "permittivity_at_633_nm": {"ε1": -12, "ε2": 19}, "interband_ε2": {"0.5 eV": 88, "0.75 eV": 56, "1 eV": 43, "1.25 eV": 34, "1.5 eV": 28, "2 eV": 18, "3 eV": 12, "5 eV": 6.6}, "plasmonic_quality_−ε1/ε2_at_633_nm": 0.63, "colour_CIELAB": {"L*": 84, "a*": 2, "b*": 3, "C*": 4}, "sunlight_absorbed_by_an_opaque_piece_percent": 29, "daylight_through_a_10_nm_film_percent": 23, "width_of_hyperbolic_range_eV": 0.0, "absorption_of_a_small_sphere_in_water_um2_per_um3": {"400 to 700 nm": 16, "700 to 1350 nm": 3.4}, "mean_interband_ε2_from_800_to_2500_nm": 46}, "ground_state": {"method": "r²SCAN", "program": "dft", "energy_above_hull_meV_per_atom": 98, "magnetic_order": "ferromagnetic", "kind_of_order_is_decided_in_this_method": false}, "notes_on_the_results": {"notes": ["The free electrons' plasma energy is 5.95 eV (5.9 along a, 5.2 along b and 6.7 along c). The plasmon is given for light polarised along c, where the crystal conducts best. That polarisation's ε₁ first rises through zero at 10.78 eV, but with an ε₂ of 2.1 that is too damped to count as a plasmon. With such a loss a zero counts only if its width is under a fifth of its energy, and this one's width is more than that energy. That polarisation has no plasmon up to 24 eV.", "For light polarised along c, the ε₂ of the transitions between bands is already over 1 at 0.3 eV, the lowest energy that is looked at, so no onset is given.", "At 633 nm, depending on the polarisation, it reflects 66% along a, 67% along b and 69% along c, a contrast of 3 points.", "The absorption of a small sphere of it in water has no strong, clear peak between 0.5 and 5 eV, but rises to 74 μm² per μm³ by 5 eV. The sphere's plasmon needs ε₁ near −3.5 and a small ε₂.", "The remaining notes are on the crystal's structure and ground state.", "The magnetic order is undecided, since the lowest states are too close to rank with confidence. DFT often gives a metal weak moments that the real one lacks, so this one's may not be real."]}, "run_times": {"this_property": ["r²SCAN single point with independent-particle optics (4 atoms, 4,732 k-points, 2,366-point k-mesh for the optics, 67 bands, k·p interpolation between the k-points, spin-polarised): 62 s on 16 vCPUs (AMD EPYC)."]}}